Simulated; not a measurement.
{"formula": "C6H2NF5", "space_group": "Cc", "property": "band gap", "method": {"name": "HSE06, without phonons or spin–orbit coupling, but for the values that name the coupling", "program": "dft", "known_error": ""}, "notes": ["HSE06's band edges were sought on its k-mesh, at points where the ground state's bands lie at or near their edges, and where its own levels pointed to a narrower gap. So a place that symmetry doesn't fix is usually taken from those bands, and is only rough.", "Coordinates of k are in the reciprocal axes of the conventional cell."], "values": {"band_gap_eV": 3.85, "gap_type": "indirect, but nearly direct", "valence_top_at": "near k = (0.32, 0, −0.33)", "conduction_bottom_at": "Γ", "least_direct_gap_eV": 3.87, "least_direct_gap_at": "Γ", "band_gap_with_spin_orbit_eV": 3.85}, "structure": {"cell": {"a": 7.569, "b": 13.123, "c": 6.172, "beta": 111.25}, "sites": [["C", "4a", 0, 0.0904, 0], ["C", "4a", 0.0629, 0.3024, 0.0029], ["C", "4a", 0.1646, 0.1284, 0.9811], ["C", "4a", 0.1956, 0.2323, 0.9852], ["C", "4a", 0.3673, 0.3419, 0.5228], ["C", "4a", 0.3988, 0.2381, 0.522], ["H", "4a", 0.1888, 0.4298, 0.9404], ["H", "4a", 0.4829, 0.0497, 0.4812], ["N", "4a", 0.0976, 0.4054, 0.0146], ["F", "4a", 0.2078, 0.3765, 0.5425], ["F", "4a", 0.2663, 0.1735, 0.5372], ["F", "4a", 0.294, 0.0639, 0.9588], ["F", "4a", 0.3583, 0.2674, 0.9739], ["F", "4a", 0.4699, 0.4896, 0.994]], "relaxed_in": "r²SCAN+rVV10", "starting_structure": "a measured one from the Crystallography Open Database"}, "ground_state": {"method": "r²SCAN+rVV10", "program": "dft", "energy_above_hull_meV_per_atom": 315, "band_gap_eV": 2.86, "magnetic_order": "none"}, "notes_on_the_results": {"notes": ["Spin–orbit coupling doesn't change the gap in r²SCAN on this structure, and so is taken not to change HSE06's.", "The remaining notes are on the crystal's structure and ground state.", "Its volume ends 5% smaller than in the measured structure from which it began. The calculation leaves out thermal and zero-point expansion."]}, "run_times": {"this_property": ["HSE06 single point with band energies (28 atoms, 36 k-points, bands at 5 k-points): 26 s on 16 vCPUs (AMD EPYC).", "r²SCAN single point (28 atoms, 36 k-points): 15 s on 4 vCPUs (AMD EPYC).", "r²SCAN single point (28 atoms, 150 k-points): 17 s on 16 vCPUs (AMD EPYC).", "r²SCAN single point with band energies, 2 runs (28 atoms, 36 k-points): 10 s (bands at 15 k-points) and 11 s (bands at 65 k-points) on 16 vCPUs (AMD EPYC).", "r²SCAN+SOC single point with band energies (28 atoms, 36 k-points, with a search for the band edges over many further k-points): 49 s on 16 vCPUs (AMD EPYC).", "Together these used 31 vCPU-minutes.", "Of these, the runs added for a study of the band edges with spin–orbit coupling (methods run: r²SCAN, r²SCAN+SOC) used 24 vCPU-minutes.", "A calculation may also rest on runs that weren't added for it."]}}